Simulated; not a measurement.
{"step": "CH2* → CH* + H*", "face": "tetragonal MoSi₂(112)", "about": "Part of a network of reactions for the thermal atomic layer deposition of MoSi2 on itself. The slab was cut from the crystal at rev-vdW-DF2's lattice (a = 3.215, c = 7.867 Å), and is 8.3 Å thick, with its lowest 57% of atoms held and Si outermost. In rev-vdW-DF2 it had the lowest surface energy of 19 endings of 9 low-index faces that aren't polar, each in its smallest cell, at chemical potentials midway between those of the film's equilibria with its two neighbouring solids. In rev-vdW-DF2's tests of this slab with Cl, CO and an adatom, a finer k-mesh than the energies' moved an energy of adsorption by up to 0.02 eV (1.8%), a wider cell (where the site was the same) by 0.03 eV (2.3%), and more held layers by 0.09 eV (7.4%), where the percentages are of those energies' mean size. Its outer atoms shift off their symmetric places, in patterns that lie within 0.02 eV a cell of one another. The film is taken to be this form of the crystal, though it may grow in another, or be amorphous.", "method": "Plane-wave PAW DFT in our DFT code. rev-vdW-DF2 made the structures and vibrations, from starts that learned potentials proposed, and r²SCAN+rVV10, optB88-vdW and RPBE are single points on those structures. optB88-vdW is close kin to rev-vdW-DF2, so their agreement shows little, and RPBE has no dispersion, so it binds large fragments too weakly. A star marks what is adsorbed. Each fragment is alone in its cell on a clean face, where a film that grows is crowded and rough. Energies are electronic, with no zero-point energy unless they say so. The slab is Mo24Si60, with its lowest 48 atoms held, in a cell of 1.24 nm² by 25 Å, with a dipole correction. Its k-mesh is 2×2 shifted for structures and 3×3 for energies, which are extrapolated from a Gaussian smearing of 0.2 eV. Each energy had a search for lower electronic states. rev-vdW-DF2's also tested for a magnet, and the other methods have spin only where it found one. Wavenumbers are with the slab held still, so by the reduced mass the stretch of a bond to one of its atoms is too low, by up to about half where that atom is much the lighter. Reactants and products are each at their lowest found, and apart, from runs that aren't among those timed here. Atoms count as bonded within 1.22 times the sum of their covalent radii plus 0.1 Å, and hollows of different stacking aren't told apart.", "search": "The learned potential PET-MAD began 18 scans and 40 guesses with the bonds half made, and refined the lowest, which it also tried at 24 other places. Another learned potential climbed from 32 copies of the lowest tops. DFT tried 1 of the lowest paths, and a lower one may exist. Moves between sites and conformers are taken to be faster than the step. One calculator jumped between all these structures, which is the likely cause of any warning on its trajectory's energy.", "known_errors": ["Against 15 barriers of small molecules on Ru, Rh, Ir and NiAl, derived from measurements (three are those of functionals that match molecular beams, one of them RPBE), the mean absolute error was 0.41 eV (46% of the mean size) in rev-vdW-DF2, 0.50 (55%) in r²SCAN+rVV10, 0.35 (39%) in optB88-vdW and 0.16 (18%) in RPBE. On average rev-vdW-DF2 put the 7 from the gas 0.56 eV (77%) too low, the 5 splittings on the surface 0.29 eV (31%) too low and the 3 recombinations 0.28 eV (22%) too high. In rev-vdW-DF2, 29 differences between them of over 0.2 eV (0.87 on average) were 58% off, and 86% had the right sign. So rev-vdW-DF2 missed our pass mark (0.2 eV and 25%, with differences under 50% off and 85% right in sign). RPBE met it. Trends between faces are barely tested. No measured case had a halogen, a precursor or a large ligand, or was on Mo or a silicide.", "A random 162 steps were searched again on PET-MAD alone, about three times as hard and from another seed. In rev-vdW-DF2 its top was over 0.1 eV lower (about 14% of a typical barrier) in 24, and that much higher in 11. Only 10 of the lower ones were converged saddles that lead to the products, and those were at most 0.5 eV lower.", "As a test of the program alone, VASP made r²SCAN+rVV10 single points on the same structures for 1099 steps of smaller fragments without spin. Its barriers differed from our DFT code's by a mean 0.004 eV (0.6% of their mean size), and by at most 0.03."], "outcome": "The top is a saddle that was converged on DFT's forces, with a negative curvature along its mode. DFT relaxations from its two sides gave the structures before and after it. Those could stop at 0.05 eV/Å, so either may be a shelf and no true minimum.", "top_above_the_reactants_eV": {"rev-vdW-DF2": 0.72, "r²SCAN+rVV10": 0.83, "optB88-vdW": 0.77, "RPBE": 0.82, "range": "0.11 eV, 14% of their mean size (0.11 eV without RPBE)"}, "reaction_energy_eV": {"rev-vdW-DF2": -0.31, "r²SCAN+rVV10": -0.36, "optB88-vdW": -0.34, "RPBE": -0.26, "range": "0.10 eV, 31% of their mean size (0.05 eV without RPBE)", "signs": "agree"}, "rates": {"about": "By transition-state theory, at kT/h over the highest in free energy of the top and the two sides, with no tunnelling, diffusion or count of equivalent paths. Where two fragments meet, a constant is per site, and is to be multiplied by both coverages. The adsorbate's atoms vibrate harmonically on a rigid slab, with imaginary modes and those under 50 cm⁻¹ raised to that, which understates the entropy of what is loosely bound.", "°C": [200, 300, 400], "forward": {"rev-vdW-DF2_zero_point_change_to_the_top_eV": -0.15, "rev-vdW-DF2_prefactor_over_the_top_at_300_°C_per_s": "6.6e+12", "log10_rate_constant_per_s": {"rev-vdW-DF2": [6.7, 7.8, 8.6], "r²SCAN+rVV10": [5.5, 6.9, 7.8], "optB88-vdW": [6.1, 7.3, 8.2], "RPBE": [5.7, 7.0, 7.9], "range": [1.2, 0.9, 0.8], "range_without_RPBE": [1.2, 0.9, 0.8]}}, "backward": {"rev-vdW-DF2_zero_point_change_to_the_top_eV": -0.05, "rev-vdW-DF2_prefactor_over_the_top_at_300_°C_per_s": "7.9e+12", "log10_rate_constant_per_s": {"rev-vdW-DF2": [2.4, 4.2, 5.6], "r²SCAN+rVV10": [0.7, 2.9, 4.4], "optB88-vdW": [1.6, 3.6, 5.0], "RPBE": [1.9, 3.9, 5.2], "range": [1.7, 1.3, 1.2], "range_without_RPBE": [1.7, 1.3, 1.2]}}}, "in_rev-vdW-DF2": {"apart": {"CH2*": "C to 2 Si", "CH*": "C to 1 Mo and 2 Si", "H*": "H to 1 Si"}, "along_the_path": {"before": {"eV_against_the_top_on_the_structures_mesh": -0.69, "parting_C1–H2_Å": 1.1, "bonded": "C to 2 Si"}, "top": {"eV_against_the_top_on_the_structures_mesh": 0.0, "parting_C1–H2_Å": 1.66, "bonded": "C to 1 Mo and 2 Si; H to 1 Mo"}, "after": {"eV_against_the_top_on_the_structures_mesh": -0.18, "parting_C1–H2_Å": 2.33, "bonded": "C to 1 Mo and 2 Si; H to 1 Mo and 1 Si"}}, "at_the_top": {"bonds_to_the_slab_Å": {"C1–Si(s)": [1.85, 1.88], "C1–Mo(s)": [2.33], "H2–Mo(s)": [1.8]}, "own_bonds_Å": {"C1–H3": 1.1}, "bader_charge_e": -1.65, "bader_charges_e": {"C1": -1.59, "H2": -0.13, "H3": 0.07}, "work_function_eV": {"clean": 4.58, "with_it": 4.44}, "d_band_centre_of_the_bonded_atoms_when_clean_eV": -0.28, "largest_move_of_a_slab_atom_Å": 0.48, "wavenumbers_cm-1": "897i 367 523 572 634 843 883 1577 3020", "structure_Å": "C1 0.00 0.00 0.66; H2 -1.57 -0.54 0.60; H3 -0.08 -0.30 1.71; Mo(s) -1.47 -0.06 -1.14; Si(s) 1.05 -1.04 -0.46; Si(s) 0.05 1.80 0.12"}}, "doubts": ["Some of these results are doubtful; see the notes after them."], "notes_on_the_results": {"doubts": ["CH* moves distant atoms of the slab by up to 0.46 Å, so its energy may include a change of the face itself."]}, "run_times": ["a search for a fragment's poses with the learned potential PET-MAD (87 atoms): 130 s on 16 vCPUs (AMD EPYC).", "a search for a step's saddles with the learned potential PET-MAD (87 atoms): 793 s on 16 vCPUs (AMD EPYC).", "rev-vdW-DF2 search for a saddle and its ends in our DFT code, with the learned potential PET-MAD choosing the steps (87 atoms): 536 s on 16 vCPUs (AMD EPYC).", "rev-vdW-DF2 relaxation of a slab in our DFT code (84 atoms): 23 s on 16 vCPUs (AMD EPYC).", "rev-vdW-DF2 single point on a slab in our DFT code, with a search for lower electronic states, 3 runs (84 to 87 atoms): 16 to 407 s each on 16 vCPUs (AMD EPYC).", "r²SCAN+rVV10 single point on a slab in our DFT code, with a search for lower electronic states, 2 runs (84 to 87 atoms): 92 to 134 s each on 16 vCPUs (AMD EPYC).", "optB88-vdW single point on a slab in our DFT code, with a search for lower electronic states, 2 runs (84 to 87 atoms): 29 to 53 s each on 16 vCPUs (AMD EPYC).", "RPBE single point on a slab in our DFT code, with a search for lower electronic states, 2 runs (84 to 87 atoms): 41 to 42 s each on 16 vCPUs (AMD EPYC).", "searches for saddles and their ends with a learned potential, and not DFT (87 atoms): 28 s on one shared H100.", "rev-vdW-DF2 force constants of an adsorbate by finite differences in our DFT code (87 atoms): 319 s on 16 vCPUs (AMD EPYC)."]}